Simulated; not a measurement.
{"formula": "Ca3Si2P4", "space_group": "P2_1/c", "property": "band gap under pressure", "method": {"name": "r²SCAN, from cells of slightly less and more volume with the shape and atoms relaxed, at 0 K", "program": "dft", "known_error": "In our tests of r²SCAN on nine mostly stiff crystals without moments, the gap's dE/d ln V was on average 1.0 eV from the measured one and its dE/dP 7 meV per GPa, though a soft crystal's error per GPa can be many times that."}, "notes": ["The remaining notes are on the crystal's structure and ground state.", "The gap in r²SCAN is typically 20 to 30% too narrow, by our tests."], "values": {"gap_slope_with_pressure_meV_per_GPa": -41.6, "gap_slope_with_log_volume_eV": 2.57, "least_direct_gap_slope_with_log_volume_eV": 2.63, "hydrostatic_bulk_modulus_GPa": 61.7}, "structure": {"cell": {"a": 7.092, "b": 17.241, "c": 6.931, "beta": 111.77}, "sites": [["Ca", "4e", 0.2168, 0.1837, 0.012], ["Ca", "4e", 0.256, 0.0623, 0.5117], ["Ca", "4e", 0.2613, 0.5581, 0.5046], ["Si", "4e", 0.212, 0.6282, 0.0287], ["Si", "4e", 0.316, 0.7416, 0.9145], ["P", "4e", 0.0102, 0.5615, 0.7563], ["P", "4e", 0.0453, 0.686, 0.2216], ["P", "4e", 0.4927, 0.5681, 0.2389], ["P", "4e", 0.4992, 0.6994, 0.7234]], "relaxed_in": "r²SCAN", "starting_structure": "a calculated one from the Materials Project"}, "ground_state": {"method": "r²SCAN", "program": "dft", "energy_above_hull_meV_per_atom": 0, "band_gap_eV": 1.14, "magnetic_order": "none"}, "notes_on_the_results": {"notes": ["With 2% less and more volume (steps of 0.02 in ln V), and the shape and atoms relaxed, the pressure changes by +1.29 and −1.18 GPa, which is a bulk modulus of 61.7 GPa. Each 1% of volume changes a by 0.36%, b by 0.36% and c by 0.29%, and the angles too.", "The r²SCAN gap changes by −53 meV when squeezed and by +50 meV when stretched, so dE/d ln V is 2.57 eV and dE/dP is −41.6 meV per GPa.", "The least direct gap changes by −54 meV when squeezed and by +51 meV when stretched, so its dE/d ln V is 2.63 eV and its dE/dP is −42.7 meV per GPa."]}, "run_times": {"this_property": ["r²SCAN relaxation in a fixed cell, 7 runs (36 atoms, 60 k-points): from 32 s (3 steps) to 60 s (5 steps) on 16 vCPUs (AMD EPYC), summing to 5.2 min.", "r²SCAN single point with band energies, 3 runs (36 atoms, 12 k-points, bands at 40 k-points): 20 to 25 s each on 16 vCPUs (AMD EPYC), summing to 65 s.", "Together these used 1.7 vCPU-hours."]}}